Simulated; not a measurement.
{"formula": "ZnIn2S4", "space_group": "P-42m", "property": "refractive index and optical absorption", "method": {"name": "r²SCAN by independent particles, moved to HSE06's gap, without excitons, local fields, phonons or spin–orbit coupling", "program": "dft", "known_error": "In our tests on 54 crystals with direct gaps over 1.2 eV, it missed the refractive index measured below the gap by 3% on average, while Abbe numbers were about a quarter too high, and absorption near the edge was often only half the measured."}, "notes": ["The onsets share the error of HSE06's gap. In our tests on 150 semiconductors to which it gave 1 to 4 eV, HSE06 missed the measured gap by 0.3 eV on average, and was up to about 1 eV too narrow in ionic ones.", "The remaining notes are on the crystal's structure and ground state.", "The gap in r²SCAN is typically 20 to 30% too narrow, by our tests."], "caution": "The crystal's structure or ground state is in some doubt; see the notes after the results.", "structure": {"cell": {"a": 5.578, "c": 5.421}, "sites": [["Zn", "1a", 0, 0, 0], ["In", "2f", 0.5, 0, 0.5], ["S", "4n", 0.2555, 0.2555, 0.223]], "relaxed_in": "r²SCAN", "starting_structure": "a calculated one from the Alexandria database"}, "values": {"refractive_index_at_long_wavelengths": 2.34, "electronic_permittivity": 5.49, "refractive_index_at_589_nm": 2.49, "refractive_index_at_589_nm_by_polarisation": {"across c": 2.48, "along c": 2.51}, "birefringence_at_long_wavelengths": 0.03, "birefringence_at_589_nm": 0.036, "abbe_number": null, "onset_of_direct_absorption_at_1_per_μm_eV": 2.57, "onset_above_band_gap_eV": 0.04, "onset_of_direct_absorption_at_10_per_μm_eV": 3.64, "direct_absorption_at_589_nm_per_μm": 0, "efficiency_of_an_ideal_solar_cell_0.5_μm_thick_by_direct_absorption_percent": 10.9}, "measured": ["Measured on ZnIn2S4 (phase not stated): electronic permittivity 6 (in the basal plane, 300 K, uniaxial (non-spinel) modification, infrared).", "Measured on ZnIn2S4 (layered): electronic permittivity 6 (in the basal plane, 300 K, infrared).", "Measured on ZnIn2S4 (R3m): refractive index 2.5 (single crystal, at 480 nm, interference fringes at 10 micrometre wavelength)."], "ground_state": {"method": "r²SCAN", "program": "dft", "energy_above_hull_meV_per_atom": 13, "magnetic_order": "none"}, "notes_on_the_results": {"notes": ["Every transition is moved up by 0.58 eV, which makes the least direct gap 2.52 eV, as in HSE06. That is also its band gap.", "The transition across r²SCAN's least direct gap, at Γ, is allowed: its Kane energy 2|p|²/m is 4.58 eV, as a mean over polarisations (6.9 across c and 0.00 along c). That is summed over the 2 transitions within about 0.03 eV of the lowest. Another strong transition lies only 0.11 eV higher, and isn't counted.", "Some polarisation reaches 1 per μm at 2.55 eV, and at 2.65 eV all of them do, a spread of 0.10 eV. By axis, it is first reached at 2.55 eV across c and 2.65 eV along c.", "Up to 10 eV, the mean ε₂, smoothed by 0.1 eV, has peaks of 9.9 at 6.9 eV and 8.3 at 8.1 eV.", "The mean index rises by 0.1928 from 656 to 486 nm, for an Abbe number of 7.7, which doesn't count, since the crystal absorbs at or near those wavelengths.", "Sunlight (AM1.5G) offers 5.9 mA/cm² above the band gap of 2.52 eV, of which a film 500 nm thick on a mirror, with no reflection at its front, absorbs 5.3. With only the radiative loss of a perfect absorber with that gap, a film's efficiency would be 10.9%.", "The remaining notes are on the crystal's structure and ground state.", "Another structure of this formula, one from the Materials Project in space group Fd-3m, lies 13 meV per atom below the crystal."]}, "run_times": {"this_property": ["HSE06 single point with band energies (7 atoms, 54 k-points, bands at 4 k-points): 10 s on 16 vCPUs (Intel Xeon).", "r²SCAN single point with independent-particle optics (7 atoms, 5×5×5 k-mesh, 63 bands, k·p interpolation between the k-points): 27 s on 4 vCPUs (Intel Xeon).", "r²SCAN single point with independent-particle optics (7 atoms, 5×5×5 k-mesh, 1 k-point for the optics, 13 empty bands): 15 s on 4 vCPUs (Intel Xeon).", "Together these used 5.5 vCPU-minutes."]}}